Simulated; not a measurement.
{"formula": "Na3Y3ZrS8", "space_group": "R-3m", "property": "effective masses", "method": {"name": "r²SCAN without spin–orbit coupling or phonons, as the bare bands' conductivity masses, averaged over each edge's carriers at 300 K", "program": "The DFT code and BoltzTraP2 26.3.1", "known_error": "In our tests against HSE06 with spin–orbit coupling, r²SCAN's mean masses were 8% off for the electrons of 12 semiconductors and 13% off for the holes of nine, which were mostly too light."}, "notes": ["A carrier's mass is the harmonic mean over directions.", "The distance to the next band is the least at one k-point, among the states within 0.1 eV of the edge.", "Spin–orbit coupling splits a degenerate valence top, and can make the holes' density-of-states mass lighter.", "The remaining notes are on the crystal's structure and ground state.", "The gap in r²SCAN is typically 20 to 30% too narrow, by our tests."], "structure": {"cell": {"a": 7.848, "c": 19.983}, "sites": [["Na", "9d", 0.5, 0, 0.5], ["Y", "9e", 0.5, 0, 0], ["Zr", "3a", 0, 0, 0], ["S", "6c", 0, 0, 0.2571], ["S", "18h", 0.1583, 0.8417, 0.0729]], "relaxed_in": "r²SCAN", "starting_structure": "a calculated one from the Alexandria database"}, "values": {"electron_mass_mₑ": 0.81, "electron_masses_by_direction_mₑ": {"in the ab plane": 0.64, "along c": 1.9}, "electron_density_of_states_mass_mₑ": 0.83, "effective_density_of_conduction_states_at_300_K_per_cm3": 1.9e+19, "conduction_bottom_at": "Γ", "distance_to_the_next_conduction_band_eV": 0.11, "hole_mass_mₑ": 1.0, "hole_masses_by_direction_mₑ": {"in the ab plane": 0.79, "along c": 2.8}, "hole_density_of_states_mass_mₑ": 2.5, "effective_density_of_valence_states_at_300_K_per_cm3": 1e+20, "valence_top_at": "Γ", "distance_to_the_next_valence_band_eV": 0.0}, "ground_state": {"method": "r²SCAN", "program": "dft", "energy_above_hull_meV_per_atom": 0, "magnetic_order": "none"}, "notes_on_the_results": {"notes": ["Two bands meet at the valence top, to within 5 meV."]}, "run_times": {"this_property": ["r²SCAN single point with band energies (15 atoms, 3×3×3 k-mesh, bands at 28 k-points): 9 s on 4 vCPUs (AMD EPYC).", "r²SCAN single point with band energies, 5 runs (15 atoms, 3×3×3 k-mesh): from 7 s (bands at 63 k-points) to 17 s (bands at 320 k-points) on 16 vCPUs (AMD EPYC), summing to 61 s.", "BoltzTraP2, band interpolation and Boltzmann transport (15 atoms, 6 bands, 483 irreducible k-points): 22 s on 4 vCPUs (AMD EPYC).", "Together these used 18 vCPU-minutes."]}}